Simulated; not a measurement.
{"formula": "Mg6Sn2Si", "space_group": "Immm", "property": "electronic permittivity and Born charges", "method": {"name": "HSE06 perturbation theory, with the ions held, on the structure from r²SCAN", "program": "dft", "known_error": "In our tests of HSE06 on 19 crystals without moments, the electronic permittivity was typically 2% from the measured one, and at worst 35% too low."}, "notes": ["The indices and the reflectance, at normal incidence, hold well below the gap and above the vibrations, and the polarisability is by Clausius and Mossotti's relation. A single permittivity is a mean over directions, and the single index and the reflectance follow from the mean electronic permittivity. The principal indices are listed lowest first, and the birefringence is their spread.", "Tensors have x along a and y in the plane of a and b, and a Born tensor is that of the atom at its site's listed position, with a row for each direction of the field. An element's sites are numbered in the structure's order.", "The structure's stability wasn't tested in HSE06.", "The values leave out spin–orbit coupling."], "caution": "Some of these results are doubtful; see the notes after them.", "structure": {"cell": {"a": 4.684, "b": 6.629, "c": 14.027}, "sites": [["Mg", "4g", 0, 0.2629, 0], ["Mg", "8l", 0, 0.2428, 0.3399], ["Sn", "4i", 0, 0, 0.1662], ["Si", "2c", 0.5, 0.5, 0]], "relaxed_in": "r²SCAN", "starting_structure": "a calculated one from the Materials Project"}, "values": {"electronic_permittivity": 14.9, "refractive_index": 3.85, "principal_refractive_indices": [3.843, 3.853, 3.865], "birefringence": 0.022, "reflectance_below_the_gap": 0.346, "electronic_polarisability_Å3_per_formula_unit": 42.7, "electronic_permittivity_tensor": [[14.8, 0, 0], [0, 14.9, 0], [0, 0, 14.8]], "born_charges_e": [{"site": "Mg1", "mean": 1.88, "tensor": [[1.95, 0, 0], [0, 1.87, 0], [0, 0, 1.83]]}, {"site": "Mg2", "mean": 1.85, "tensor": [[1.81, 0, 0], [0, 1.87, 0.01], [0, -0.01, 1.87]]}, {"site": "Sn", "mean": -3.57, "tensor": [[-3.53, 0, 0], [0, -3.65, 0], [0, 0, -3.53]]}, {"site": "Si", "mean": -4.0, "tensor": [[-4.04, 0, 0], [0, -3.9, 0], [0, 0, -4.06]]}]}, "ground_state": {"method": "r²SCAN", "program": "dft", "energy_above_hull_meV_per_atom": 11, "magnetic_order": "none"}, "notes_on_the_results": {"notes": ["Where the gap without exact exchange is narrow or closed, as it is here, HSE06's electronic permittivity can be far off.", "The remaining notes are on the crystal's structure and ground state.", "In r²SCAN, a gap as narrow as this crystal's is often half the real one, or less."]}, "run_times": {"this_property": ["HSE06 single point (9 atoms, 48 k-points): 13 s on 16 vCPUs (AMD EPYC).", "HSE06 DFPT permittivity and Born charges with their ground state (9 atoms, 48 k-points, 2,016-point k-mesh for the field's response in a reduced basis, 12-point k-mesh for the exact exchange in that response): 45 min on 32 vCPUs (Intel Xeon).", "Together these used 24 vCPU-hours."]}}